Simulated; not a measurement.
{"formula": "UHBr2", "space_group": "P6_3/mmc", "property": "Bader charges", "method": {"name": "r²SCAN+rVV10, with Bader's analysis of the density", "program": "our DFT code", "known_error": "In our tests on over 100 crystals, our DFT code's and VASP's mean charges of an element differed by 0.01 e in the median, and by about 0.3 e at most, in perchlorates, where our DFT code's match a calculation with all the electrons."}, "notes": ["A Bader charge is not an oxidation state: in a salt it's usually smaller, and in an alloy it also counts how the atoms share the space.", "Our own script averages the atoms' charges, and gives any maximum of the density on a bond between two like atoms of a non-metal or metalloid to those atoms.", "The values leave out spin–orbit coupling.", "The remaining notes are on the crystal's structure and ground state.", "A partly filled 5f shell has several states in r²SCAN, and a calculation can end in one that is up to 0.1 eV per atom above the lowest, with another gap and another ranking of the magnetic orders.", "The ground state's moments on uranium are the spins alone, without the orbital moments that spin–orbit coupling brings. The real moments on uranium, and their order, may be quite different, or they may vanish.", "r²SCAN puts the filled 5f levels of uranium too high and the empty ones too low, so the real gap may be much wider than r²SCAN's, as it was by 1.5 to 2 eV in our tests of three dioxides.", "With spin–orbit coupling a gap in r²SCAN+rVV10 is usually too narrow, so it needn't be nearer the real one than the gap without.", "r²SCAN+rVV10 can choose the wrong magnetic order, or give one to a crystal that really has none."], "structure": {"cell": {"a": 3.97, "c": 14.036}, "sites": [["U", "2b", 0, 0, 0.25], ["H", "2c", "1/3", "2/3", 0.25], ["Br", "4f", "1/3", "2/3", 0.6102]], "relaxed_in": "r²SCAN+rVV10", "starting_structure": "a calculated one, made by putting other elements into a structure from the Materials Project or the Crystallography Open Database and relaxing it with the learned potential PET-OMat"}, "values": {"mean_charges_e": {"U": 1.9, "H": -0.6, "Br": -0.65}, "mean_basin_volumes_Å3": {"U": 20.4, "H": 7.4, "Br": 34.0}}, "ground_state": {"method": "r²SCAN+rVV10", "program": "our DFT code", "energy_above_hull_meV_per_atom": 0, "magnetic_order": "antiferromagnetic"}, "run_times": {"this_property": ["Our DFT code, r²SCAN+rVV10 single point with Bader charges (32 atoms, 108 k-points, spin-polarised): 2.6 min on 16 vCPUs (Intel Xeon)."]}}